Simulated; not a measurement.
{"formula": "V12MoGe3", "space_group": "Pmmm", "property": "Bader charges", "method": {"name": "r²SCAN, with Bader's analysis of the density", "program": "our DFT code", "known_error": "In our tests on over 100 crystals, our DFT code's and VASP's mean charges of an element differed by 0.01 e in the median, and by about 0.3 e at most, in perchlorates, where our DFT code's match a calculation with all the electrons."}, "notes": ["A Bader charge is not an oxidation state: in a salt it's usually smaller, and in an alloy it also counts how the atoms share the space.", "Our own script averages the atoms' charges, and gives any maximum of the density on a bond between two like atoms of a non-metal or metalloid to those atoms.", "Electrons between the atoms, as in an electride, count as an atom's unless the density has a maximum there."], "values": {"mean_charges_e": {"V": 0.46, "Mo": -1.35, "Ge": -1.39}, "mean_basin_volumes_Å3": {"V": 11.7, "Mo": 19.7, "Ge": 18.4}}, "structure": {"cell": {"a": 4.737, "b": 4.777, "c": 9.501}, "sites": [["V", "2i", 0.2523, 0, 0], ["V", "2j", 0.2549, 0, 0.5], ["V", "2r", 0, 0.5, 0.1235], ["V", "2r", 0, 0.5, 0.3732], ["V", "4v", 0.5, 0.2538, 0.2516], ["Mo", "1f", 0.5, 0.5, 0], ["Ge", "1h", 0.5, 0.5, 0.5], ["Ge", "2q", 0, 0, 0.2517]], "relaxed_in": "r²SCAN", "starting_structure": "a calculated one from the Alexandria database"}, "ground_state": {"method": "r²SCAN", "program": "our DFT code", "energy_above_hull_meV_per_atom": 16, "magnetic_order": "none"}, "run_times": {"this_property": ["Our DFT code, r²SCAN single point with Bader charges (16 atoms, 448 k-points): 38 s on 16 vCPUs (AMD EPYC)."]}}